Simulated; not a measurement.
{"formula": "Ca3Ag2In9", "space_group": "Immm", "property": "relaxed structure and formation energy", "method": {"name": "r²SCAN", "program": "dft", "known_error": "On alloys and other crystals with few anions or none in our tests, it missed measured formation enthalpies by 0.05 eV per atom and volumes by 1.5% on average. Its competing phases and elements may have used any of our builds. Put on one zero, their energies agreed within 0.13 meV per atom in nine of ten, but about one magnetic run in fifty ended in another state."}, "notes": ["The hull is built from a list of measured and predicted phases of these elements, in the same method. Most of those were relaxed by a learned potential and then loosely by DFT, which in a few left the potential's cell as it was.", "In our tests the cohesive energies of 22 transition metals missed by 0.4 eV per atom on average, and a compound carries its elements' errors in proportion.", "The states at the Fermi level are averaged over about 0.1 eV.", "A label such as Ca1 counts that element's sites, in the structure's order.", "The formation energy is relative to fcc Ca, fcc Ag and tetragonal In.", "Our list of phases has no other structure of this formula, so none was compared."], "values": {"formation_energy_eV_per_atom": -0.388, "energy_above_hull_meV_per_atom": 18, "cohesive_energy_eV_per_atom": 2.79, "band_gap_eV": 0.0, "states_at_fermi_level_per_eV_per_atom": 0.23, "unenhanced_sommerfeld_coefficient_mJ_per_K2_per_mol_of_atoms": 0.54, "density_g_per_cm3": 6.51, "volume_Å3_per_atom": 24.94, "magnetic_order": "none", "dimensions_of_bonding": 3, "is_polar": false, "nearest_neighbours_Å": {"In–In": 2.84, "Ag–In": 2.91, "Ca–Ag": 3.32, "Ca–In": 3.38}, "neighbours": {"Ca1": "12 In (8 at 3.43 and 4 at 3.65 Å) and 2 Ca at 4.13 Å", "Ca2": "2 Ag at 3.32 Å, 14 In at 3.38 to 4.00 Å and 1 Ca at 4.13 Å", "Ag": "8 In (2 at 2.91, 2 at 3.01 and 4 at 3.10 Å) and 2 Ca at 3.32 Å", "In1": "4 Ag at 3.01 Å, 4 In at 3.01 Å and 4 Ca at 3.63 Å", "In2": "4 In (2 at 2.89, 1 at 3.00 and 1 at 3.01 Å), 2 Ag at 3.10 Å and 4 Ca (2 at 3.38, 1 at 3.65 and 1 at 3.76 Å)", "In3": "4 In (1 at 2.84, 2 at 2.89 and 1 at 3.00 Å), 1 Ag at 2.91 Å and 4 Ca (2 at 3.43 and 2 at 3.46 Å)"}, "shortest_distances_of_other_pairs_Å": {"Ag–Ag": 3.72}, "lowest_mixture_of_other_formulas": [{"formula": "CaIn2", "space_group": "P6_3/mmc", "share_of_atoms": 0.616, "formation_energy_eV_per_atom": -0.594, "structure_is_from": "the Materials Project"}, {"formula": "AgIn2", "space_group": "Fm-3m", "share_of_atoms": 0.268, "formation_energy_eV_per_atom": -0.066, "structure_is_by_analogy": true}, {"formula": "CaAg6In6", "space_group": "Immm", "share_of_atoms": 0.116, "formation_energy_eV_per_atom": -0.192, "structure_is_from": "Alexandria"}], "energy_above_that_mixture_meV_per_atom": 18}, "structure": {"cell": {"a": 4.733, "b": 10.721, "c": 13.761}, "sites": [["Ca", "2a", 0, 0, 0], ["Ca", "4i", 0, 0, 0.3001], ["Ag", "4h", 0, 0.1736, 0.5], ["In", "2d", 0.5, 0, 0.5], ["In", "8l", 0, 0.287, 0.1426], ["In", "8l", 0, 0.3676, 0.3516]], "relaxed_in": "r²SCAN", "before_relaxation": {"source": "a calculated one from the Alexandria database", "space_group": "Immm", "cell": {"a": 4.868, "b": 10.742, "c": 13.657}, "sites": [["Ca", "2a", 0, 0, 0], ["Ca", "4i", 0, 0, 0.2934], ["Ag", "4h", 0, 0.1586, 0.5], ["In", "2d", 0.5, 0, 0.5], ["In", "8l", 0, 0.2863, 0.1448], ["In", "8l", 0, 0.3653, 0.3577]]}}, "notes_on_the_results": {"notes": ["DFT reaches this structure both by itself and after a learned potential has taken the relaxation's first steps. No distortion of lower symmetry was looked for, except any that an order of spins or orbitals brings, so the crystal may be unstable against one.", "The AgIn₂ in the mixture lies 19 meV per atom below a measured form, which is in space group I4/mcm (COD 1509415).", "The relaxed crystal is itself among the listed phases, one from Alexandria.", "No moments survive from a start with parallel spins."]}, "run_times": {"relaxation_and_ground_state": ["The learned potential PET-MAD, first guess at the structure, which DFT may not use (14 atoms): 13 s on 4 vCPUs (Intel Xeon).", "r²SCAN single point, 3 runs (14 atoms): from 17 s (96 k-points, light settings) to 22 s (45 k-points, spin-polarised) on 4 vCPUs (AMD EPYC), summing to 59 s.", "r²SCAN single point, 2 runs (14 atoms): 11 s (96 k-points, spin-polarised, light settings) and 12 s (288 k-points) on 16 vCPUs (AMD EPYC).", "r²SCAN relaxation, 3 runs (14 atoms): from 11 s (48 k-points, 4 steps) to 19 s (135 k-points, 6 steps) on 16 vCPUs (AMD EPYC), summing to 44 s.", "r²SCAN single point with band energies (14 atoms, 135 k-points, bands at 126 k-points): 22 s on 16 vCPUs (AMD EPYC).", "Together these used 29 vCPU-minutes."]}}